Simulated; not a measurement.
{"formula": "Tl3BSe3", "space_group": "P2_1/m", "property": "dielectric response", "method": {"name": "r²SCAN perturbation theory for the field, and r²SCAN+rVV10 finite displacements for the vibrations, at 0 K", "program": "dft", "known_error": "In our tests against measurements, in r²SCAN, electronic permittivities of main-group and closed-shell compounds were typically 4% too high (65 crystals), and static ones from 20 to 40 were 16% off (20, mostly measured at room temperature)."}, "notes": ["In our tests on crystals that have gaps under 1.5 eV and no Pb or Bi, the electronic permittivity was up to 40% off.", "The indices and the reflectance, at normal incidence, hold well below the gap and above the vibrations, and the polarisability is by Clausius and Mossotti's relation. A single permittivity is a mean over directions, and the single index and the reflectance follow from the mean electronic permittivity. The principal indices are listed lowest first, and the birefringence is their spread.", "Tensors have x along a and y in the plane of a and b, and a Born tensor is that of the atom at its site's listed position, with a row for each direction of the field. An element's sites are numbered in the structure's order.", "The listed frequencies are harmonic, at Γ and transverse, with each degenerate set given once. Stability away from Γ wasn't calculated.", "The values leave out spin–orbit coupling.", "The remaining notes are on the crystal's structure and ground state.", "Without spin–orbit coupling, a narrow gap in r²SCAN+rVV10 of a compound of Sb, Te, Hg or Tl can be too wide as well as too narrow.", "With spin–orbit coupling a gap in r²SCAN+rVV10 is usually too narrow, so it needn't be nearer the real one than the gap without."], "caution": "Some of these results are doubtful; see the notes after them.", "values": {"static_permittivity": 26.5, "electronic_permittivity": 8.76, "ionic_permittivity": 17.7, "refractive_index": 2.96, "principal_refractive_indices": [2.744, 3.057, 3.065], "birefringence": 0.32, "reflectance_below_the_gap": 0.245, "electronic_polarisability_Å3_per_formula_unit": 32.7, "static_permittivity_tensor": [[26.2, 0, 4.8], [0, 26.1, 0], [4.8, 0, 27.2]], "electronic_permittivity_tensor": [[8.68, 0, 0.88], [0, 9.39, 0], [0.88, 0, 8.2]], "born_charges_e": [{"site": "Tl1", "mean": 2.1, "tensor": [[2.26, 0, 0.23], [0, 2.07, 0], [0.39, 0, 1.98]]}, {"site": "Tl2", "mean": 2.12, "tensor": [[2.07, 0.06, 0.1], [-0.06, 2.0, -0.24], [-0.02, -0.17, 2.28]]}, {"site": "B", "mean": 1.36, "tensor": [[1.23, 0, 1.64], [0, 2.57, 0], [1.8, 0, 0.28]]}, {"site": "Se1", "mean": -2.54, "tensor": [[-2.27, 0, -0.57], [0, -2.91, 0], [-0.59, 0, -2.45]]}, {"site": "Se2", "mean": -2.58, "tensor": [[-2.68, -0.07, -0.75], [-0.06, -2.86, -0.24], [-0.78, -0.07, -2.19]]}], "infrared_active_frequencies_cm-1": [20, 25, 39, 45, 46, 54, 59, 61, 62, 68, 74, 87, 155, 160, 254, 365, 708, 715], "permittivity_that_each_adds": [0.03, 0.51, 3.52, 1.12, 0.03, 0.01, 1.49, 3.63, 3.51, 2.96, 0.18, 0.15, 0.11, 0.2, 0.0, 0.04, 0.13, 0.13], "other_optical_frequencies_cm-1": [28, 32, 33, 34, 36, 42, 44, 46, 53, 59, 65, 71, 77, 83, 96, 153, 165, 256, 361, 709, 725], "highest_polar_longitudinal_frequency_cm-1": 729}, "structure": {"cell": {"a": 5.546, "b": 10.098, "c": 6.832, "beta": 97.01}, "sites": [["Tl", "2e", 0.1921, 0.25, 0.0201], ["Tl", "4f", 0.2679, 0.5571, 0.6672], ["B", "2e", 0.6071, 0.25, 0.7389], ["Se", "2e", 0.3106, 0.25, 0.5519], ["Se", "4f", 0.2456, 0.5822, 0.1669]], "relaxed_in": "r²SCAN+rVV10", "starting_structure": "a measured one from the Crystallography Open Database"}, "ground_state": {"method": "r²SCAN+rVV10", "program": "dft", "energy_above_hull_meV_per_atom": 0, "magnetic_order": "none"}, "notes_on_the_results": {"notes": ["The least direct gap is only 1.31 eV in r²SCAN+rVV10, whose gaps are usually too narrow, so the electronic permittivity and the figures that grow with it may be too large. In our tests r²SCAN's ε∞ was 7% above measurement in GaAs, but 29% in Cu₂O, whose band edge has d states.", "Of the 17.7 that the ions add to the mean permittivity, 3.63 comes from the vibration at 61 cm⁻¹ (kinetic energy 51% Se and 48% Tl), 3.52 from that at 39 cm⁻¹ (79% Tl and 19% Se) and 3.51 from that at 62 cm⁻¹ (58% Se and 39% Tl). The lowest vibration that adds 0.1 or more is at 25 cm⁻¹ (87% Tl and 13% Se), and adds 0.51. The polar vibrations' mean frequency, weighted by what each adds and taken over inverse squares, is 51 cm⁻¹.", "The lowest optical vibration's kinetic energy is 79% Tl and 20% Se, and the highest one's 93% B.", "The lowest vibration at Γ, at 20 cm⁻¹, is too near zero to tell whether the crystal would distort.", "The structure's symmetry forbids piezoelectricity."]}, "run_times": {"this_property": ["r²SCAN+rVV10 finite-difference Γ-point phonons with their ground state (14 atoms, 60 k-points): 3.3 min on 16 vCPUs (AMD EPYC).", "r²SCAN DFPT permittivity and Born charges with their ground state (14 atoms, 60 k-points, further k-points of its own for the field's response): 1.8 min on 16 vCPUs (AMD EPYC).", "Together these used 83 vCPU-minutes."]}}